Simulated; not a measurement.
{"formula": "SrZn2Ge2", "space_group": "I4/mmm", "property": "surface energy and work function", "of": {"face": "(1 0 1)", "termination": "half a plane of Sr, with Zn at 1.01 Å beneath it as cut"}, "method": {"name": "r²SCAN on a slab", "program": "dft", "known_error": "In our r²SCAN tests, work functions were 0.2 eV too low on average and up to 0.7 (37 faces of 16 crystals), and five elements' mean surface energies within 21% of measurement; compounds' are untested."}, "notes": ["The surface stress is rough: in our test on one face of a metal, it went from 0.8 to 1.9 N/m with the mesh and the thickness.", "The cut leaves half of one plane on each side, and a face that ends in a whole plane can have very different values.", "The cut breaks 16.0 Sr–Ge (3.35 Å), 16.0 Sr–Zn (3.42 Å) and 8.0 Zn–Ge (2.58 Å) bonds per nm², besides 8.0 Zn–Zn (3.11 Å) contacts, for the two new faces together.", "The slab is bare and stoichiometric. A learned potential (PET-OMat) chose its cut and starting positions, from which r²SCAN relaxed it, with its middle held. A reconstruction may have been missed, and no other thickness was tried."], "values": {"surface_energy_J_per_m2": 0.83, "work_function_eV": 2.61, "tensile_surface_stress_averaged_over_directions_N_per_m": 0.9, "outer_atoms_move_out_from_slab_middle_A": {"Sr": -0.27}}, "structure": {"cell": {"a": 4.394, "c": 10.498}, "sites": [["Sr", "2a", 0, 0, 0], ["Zn", "4d", 0, 0.5, 0.25], ["Ge", "4e", 0, 0, 0.3794]], "relaxed_in": "r²SCAN", "starting_structure": "a calculated one from the Materials Project", "slab": {"atoms": 40, "thickness_A": 16.2, "surface_cell": {"a": 4.39, "b": 11.38, "gamma": 90.0}}}, "ground_state": {"method": "r²SCAN", "program": "dft", "energy_above_hull_meV_per_atom": 0, "magnetic_order": "none"}, "notes_on_the_results": {"notes": ["Another cut of this face gives 0.89 J/m², as the mean of its two sides."]}, "run_times": {"this_property": ["The learned potential PET-OMat, first guess at the structure, which DFT may not use (5 atoms): 9 s on 4 vCPUs (AMD EPYC).", "The learned potential PET-OMat, screening and relaxations of candidate slabs, 3 runs (at most 112 atoms): from 40 s (1 face) to 3.0 min (13 faces) on 16 vCPUs (AMD EPYC), summing to 4.4 min.", "r²SCAN relaxation in a fixed cell, 4 runs (cell with vacuum): from 43 s (30 atoms, 45 k-points, 4 steps) to 64 s (30 atoms, 45 k-points, 6 steps) on 16 vCPUs (AMD EPYC), summing to 3.4 min.", "r²SCAN single point, 6 runs: from 19 s (10 atoms, 1,183 k-points) to 63 s (20 atoms, 169 k-points, cell with vacuum) on 16 vCPUs (AMD EPYC), summing to 4.6 min.", "r²SCAN single point, 2 runs (5 atoms): 34 s (2,704 k-points) and 52 s (2,184 k-points) on 4 vCPUs (AMD EPYC).", "Together these used 3.4 vCPU-hours.", "These runs were for 4 cuts of its faces together."]}}